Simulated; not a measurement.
{"formula": "NaInOS", "space_group": "Pmc2_1", "property": "band gap", "method": {"name": "HSE06, without phonons or spin–orbit coupling, but for the values that name the coupling", "program": "our DFT code", "known_error": "In our tests on 150 semiconductors to which it gave 1 to 4 eV, HSE06 missed the measured gap by 0.3 eV on average, and was up to about 1 eV too narrow in ionic ones."}, "structure": {"cell": {"a": 3.938, "b": 7.309, "c": 5.914}, "sites": [["Na", "2a", 0, 0.2054, 0], ["In", "2b", 0.5, 0.371, 0.4203], ["O", "2b", 0.5, 0.3764, 0.0701], ["S", "2a", 0, 0.1871, 0.5243]], "relaxed_in": "r²SCAN", "starting_structure": "a calculated one from the Open Quantum Materials Database"}, "values": {"band_gap_eV": 3.17, "gap_type": "direct", "valence_top_at": "Γ", "conduction_bottom_at": "Γ", "least_direct_gap_eV": 3.17, "band_gap_with_spin_orbit_eV": 3.17}, "ground_state": {"method": "r²SCAN", "program": "our DFT code", "energy_above_hull_meV_per_atom": 82, "band_gap_eV": 2.46, "magnetic_order": "none"}, "repeats": [{"of": "relaxation and ground state", "report": ["VASP relaxed NaInOS again in r²SCAN, from our DFT code's structure but with its own starting spins, with VASP's own PAW files and energies of the elements. Our DFT code's values are in brackets.", "It has space group Pmc2_1, with a = 3.936 Å (3.938 Å), b = 7.298 Å (7.309 Å), c = 5.905 Å (5.914 Å), and no atom shifted by more than 0.006 Å within the cell.", "Formation energy: −1.420 eV per atom (−1.411).", "Volume: 21.20 Å³ per atom (21.28).", "Gap in HSE06: 3.17 eV (3.17).", "Gap in r²SCAN: 2.47 eV (2.46).", "For the gap, VASP ran HSE06 on a coarse k-mesh. Its gap is corrected by the change in our DFT code's from that mesh to the ground state's, which is under 0.01 eV."], "run_times": {"this_calculation": ["The learned potential PET-OMat, finite-difference Hessian to precondition DFT's relaxation (8 atoms): 7 s on 4 vCPUs (AMD EPYC).", "Our DFT code, HSE06 single point with band energies (8 atoms, 16 k-points, bands at 1 k-point): 10 s on 16 vCPUs (Intel Xeon)."]}}, {"of": "a study of the band edges with spin–orbit coupling", "report": ["VASP calculated the crystal again in r²SCAN with spin–orbit coupling, self-consistently and with no atom moved. VASP's levels were taken at the k-points of our DFT code's edges. The bands without the coupling are our DFT code's, and so is the finding of which levels have opposed spins.", "Band gap with the coupling: 2.46 eV, direct, at Γ.", "Without the coupling, the valence edge at Γ has three levels within 233 meV. With it, the second pair of levels there lies 140 meV lower than the first, and the third 243 meV lower. The closest fit to one threefold level has a split-off energy of 56 meV. That doesn't count as a value, since unrelated levels can fit an energy so far under their spread by chance.", "Without the coupling, the conduction edge isn't a threefold level that lies clear of the other bands, so it gets no split-off energy.", "Spins at the valence edge: the band's two branches lie within 1 meV of each other. Near Γ they have no splitting that is linear in k, or one with a coefficient under 0.05 eV Å. The fit gives about 0.041, which is too small for this tool to resolve.", "Spins at the conduction edge: the band's two branches lie within 1 meV of each other. Near Γ they have no splitting that is linear in k, or one with a coefficient under 0.05 eV Å. The fit gives about 0.013, which is too small for this tool to resolve."]}], "notes_on_the_results": {"notes": ["Spin–orbit coupling doesn't change the gap in r²SCAN on this structure, and so is taken not to change HSE06's."]}, "run_times": {"this_property": ["Our DFT code, HSE06 single point with band energies (8 atoms, 64 k-points, bands at 1 k-point): 18 s on 16 vCPUs (Intel Xeon).", "Our DFT code, r²SCAN+SOC single point with band energies (8 atoms, 48 k-points, with a search for the band edges over many further k-points): 28 s on 16 vCPUs (Intel Xeon).", "Together these used 12 vCPU-minutes.", "Of these, the runs added for a study of the band edges with spin–orbit coupling (methods run: r²SCAN+SOC) used 7.5 vCPU-minutes.", "A calculation may also rest on runs that weren't added for it."]}}